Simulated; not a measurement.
{"formula": "Cu2ZnSiSe3S", "space_group": "Cm", "property": "dielectric response", "method": {"name": "r²SCAN perturbation theory, at 0 K", "program": "dft"}, "notes": ["In our tests on crystals that have gaps under 1.5 eV and no Pb or Bi, the electronic permittivity was up to 40% off.", "Our six compounds of Cu had electronic permittivities 15 to 38% too high.", "The indices and the reflectance, at normal incidence, hold well below the gap and above the vibrations, and the polarisability is by Clausius and Mossotti's relation. A single permittivity is a mean over directions, and the single index and the reflectance follow from the mean electronic permittivity. The principal indices are listed lowest first, and the birefringence is their spread.", "Tensors have x along a and y in the plane of a and b, and a Born tensor is that of the atom at its site's listed position, with a row for each direction of the field. An element's sites are numbered in the structure's order.", "The listed frequencies are harmonic, at Γ and transverse, with each degenerate set given once. Stability away from Γ wasn't calculated.", "The static permittivity is for a cell that keeps its shape, so it leaves out any part from a piezoelectric strain.", "The remaining notes are on the crystal's structure and ground state.", "r²SCAN puts Cu's and Ag's filled d levels too high, so such a compound's gap is typically 0.6 to 1.1 eV too narrow, and can close."], "caution": "Some of these results are doubtful; see the notes after them.", "structure": {"cell": {"a": 7.674, "b": 7.729, "c": 6.656, "beta": 124.82}, "sites": [["Cu", "4b", 0, 0.235, 0], ["Zn", "2a", 0.4854, 0, 0.4802], ["Si", "2a", 0.9984, 0, 0.4817], ["Se", "2a", 0.6321, 0, 0.2303], ["Se", "4b", 0.1197, 0.2372, 0.736], ["S", "2a", 0.1079, 0, 0.2447]], "relaxed_in": "r²SCAN", "starting_structure": "a calculated one from the Open Quantum Materials Database"}, "values": {"static_permittivity": 10.3, "electronic_permittivity": 7.9, "ionic_permittivity": 2.37, "refractive_index": 2.81, "principal_refractive_indices": [2.754, 2.804, 2.871], "birefringence": 0.117, "reflectance_below_the_gap": 0.226, "electronic_polarisability_Å3_per_formula_unit": 27.0, "static_permittivity_tensor": [[10.5, 0, 0.06], [0, 10.6, 0], [0.06, 0, 9.65]], "electronic_permittivity_tensor": [[7.59, 0, 0.06], [0, 7.86, 0], [0.06, 0, 8.24]], "born_charges_e": [{"site": "Cu", "mean": 0.78, "tensor": [[0.84, -0.15, 0.03], [0.1, 0.72, 0.1], [0.04, 0.17, 0.77]]}, {"site": "Zn", "mean": 2.19, "tensor": [[2.48, 0, -0.05], [0, 2.5, 0], [0.02, 0, 1.6]]}, {"site": "Si", "mean": 2.76, "tensor": [[2.78, 0, 0], [0, 2.77, 0], [-0.05, 0, 2.73]]}, {"site": "Se1", "mean": -1.59, "tensor": [[-2.36, 0, -0.21], [0, -0.98, 0], [-0.27, 0, -1.41]]}, {"site": "Se2", "mean": -1.57, "tensor": [[-0.94, -0.04, -0.04], [0, -2.34, -0.21], [-0.05, -0.27, -1.43]]}, {"site": "S", "mean": -1.79, "tensor": [[-2.7, 0, 0.26], [0, -1.06, 0], [0.32, 0, -1.62]]}], "infrared_active_frequencies_cm-1": [68, 69, 79, 103, 106, 110, 155, 166, 175, 189, 194, 196, 202, 208, 213, 263, 288, 297, 385, 397, 454], "permittivity_that_each_adds": [0.08, 0.06, 0.04, 0.0, 0.02, 0.04, 0.2, 0.26, 0.41, 0.0, 0.03, 0.02, 0.28, 0.0, 0.08, 0.01, 0.1, 0.02, 0.25, 0.26, 0.24], "other_optical_frequencies_cm-1": [], "highest_polar_longitudinal_frequency_cm-1": 475}, "ground_state": {"method": "r²SCAN", "program": "dft", "energy_above_hull_meV_per_atom": 10, "magnetic_order": "none"}, "notes_on_the_results": {"notes": ["The k-mesh may be coarse for the vibrations. It wasn't refined further, since a small error in their forces would change the static permittivity by under 4%.", "The least direct gap is only 1.01 eV in r²SCAN, whose gaps are usually too narrow, so the electronic permittivity and the figures that follow from it may be too large. In our tests r²SCAN's ε∞ was 7% above measurement in GaAs, but 29% in Cu₂O, whose band edge has d states.", "Of the 2.37 that the ions add to the mean permittivity, 0.41 comes from the vibration at 175 cm⁻¹ (kinetic energy 37% Cu, 31% Se and 27% Zn), 0.28 from that at 202 cm⁻¹ (62% Se and 29% Zn) and 0.26 from that at 397 cm⁻¹ (81% Si and 13% Se). The lowest vibration that adds 0.1 or more is at 155 cm⁻¹ (63% Cu and 29% Se), and adds 0.20. The polar vibrations' mean frequency, weighted by what each adds and taken over inverse squares, is 180 cm⁻¹. That leaves out those under 69 cm⁻¹, which together add only 0.08.", "The lowest optical vibration's kinetic energy is 39% Cu, 34% Se and 25% Zn, and the highest one's 62% Si and 36% S."], "on_the_method": {"known_error": "In our tests against measurements, in r²SCAN, electronic permittivities over 5, in transition metals' compounds, were typically 16% too high (12 crystals), and static ones under 20 in those compounds were 13% off (10, mostly measured at room temperature)."}}, "run_times": {"this_property": ["r²SCAN DFPT Γ-point phonons, permittivity and Born charges with their ground state (8 atoms, 128 k-points, 432-point k-mesh for the density and further k-points of its own for the field's response): 1.8 min on 16 vCPUs (AMD EPYC)."]}}